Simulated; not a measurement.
{"material": "Ge/Si₀.₂₁₈₇₅Ge₀.₆₅₆₂₅Sn₀.₁₂₅ on Ge(001)", "family": "junctions of silicon, germanium and tin", "design": {"substrate": "Ge", "face": "001", "first": "Ge", "second": "Si0.21875Ge0.65625Sn0.125"}, "junction": "Ge/Si₀.₂₁₈₇₅Ge₀.₆₅₆₂₅Sn₀.₁₂₅ on Ge(001)", "substrate": "Ge", "face": "001", "method": "VASP. Each layer is strained to the substrate's lattice and relaxed in r²SCAN+rVV10. Its band edges are HSE06's, plus the shift that spin–orbit coupling gives the valence edge in r²SCAN. A superlattice of the two, relaxed in r²SCAN, lines them up. An alloy's conduction edge is the centre of its lowest unfolded valley. Its valence edge comes from the centre of its cell's three top levels, split again by the standard three-band formula, with its parents' calculated splitting under this strain and the cell's own strength of spin–orbit coupling.", "check_against_measurements": {"summary": "Against 19 measured junctions on (001), the barrier for holes missed by 0.10 eV on average, which passed narrowly. Most were measured by only one laboratory each, 17 have pure silicon as one side, and only three differ in tin, by up to 10%. The four barriers for electrons all join silicon to alloys with at most 35% germanium, so those in germanium-rich or tin alloys are unchecked, as are junctions of germanium with its tin alloys, the (110) face and the gaps.", "properties": {"barrier for holes": {"bar": "met", "least_change_taken_as_resolved": "0.2 eV"}, "barrier for electrons": {"bar": "missed, with only four measured junctions against the six needed, though those were 0.05 eV off on average", "least_change_taken_as_resolved": "0.2 eV"}}}, "limits": "The atoms are at rest and the interfaces abrupt. Each layer is taken as coherent and uniform, whether or not it could be grown so. This method's gaps are mostly too small, by up to about 0.3 eV in cubic III–V compounds, 0.5 in cubic II–VI ones and 0.9 in ZnO, so it can close a narrow gap that is really open. Against the centre of the top levels in cells of 256 atoms, in r²SCAN without spin–orbit coupling, an alloy's valence edge was mostly within 0.04 eV, but up to 0.12 too low in alloys of very unlike anions, whose highest, partly localised level lay up to 0.18 above it. The small cell also mixes the valleys, so the conduction edge can lie 0.3 eV above the cell's lowest level, and is then uncertain by about 0.1.", "definition": "A barrier is the step in energy that a carrier meets in passing from the first layer into the second, as the mean of the superlattice's two interfaces. For electrons it is the second layer's conduction edge less the first's, and for holes the first layer's valence edge less the second's.", "barriers_eV": {"HSE06": {"electrons": 0.033, "holes": -0.054}, "HSE06 with spin–orbit coupling": {"electrons": 0.033, "holes": -0.06}}, "alignment_as_calculated": "of type II, with electrons in the first layer and holes in the second, whose edges lie 0.66 eV apart, though its smaller barrier is near enough to zero for the method's error to change the type", "first_layer": {"material": "Ge", "cell": "four atoms", "unstrained_a_by_Vegards_law_A": 5.65, "mean_strain_in_plane_percent": 0.0, "strain_along_growth_axis_percent": 0.0, "mean_tensile_stress_in_plane_GPa": -0.0, "mean_bond_lengths_A": {"Ge–Ge": 2.447}, "band_gap_eV": {"HSE06": 0.812, "HSE06 with spin–orbit coupling": 0.716}, "HSE06_valleys_above_conduction_edge_eV": {"L": [-0.0, -0.0, 0.0, 0.0], "Γ": [0.09], "Δ": [0.24, 0.24, 0.24], "X": [0.44, 0.44, 0.44]}, "r2SCAN_splitting_of_top_two_valence_bands_eV": 0.0, "structure_before_relaxing": {"cell_A": [[3.995, 0.0, 0.0], [0.0, 3.995, 0.0], [0.0, 0.0, 5.65]], "symbols": ["Ge", "Ge", "Ge", "Ge"], "positions_A": [[0.0, 0.0, 0.706], [1.998, 0.0, 2.119], [1.998, 1.998, 3.531], [0.0, 1.998, 4.944]]}, "structure_after_relaxing": {"cell_A": [[3.995, 0.0, 0.0], [0.0, 3.995, 0.0], [0.0, 0.0, 5.65]], "symbols": ["Ge", "Ge", "Ge", "Ge"], "positions_A": [[0.0, 0.0, 0.706], [1.998, 0.0, 2.119], [1.998, 1.998, 3.531], [0.0, 1.998, 4.944]]}}, "second_layer": {"material": "Si0.21875Ge0.65625Sn0.125", "cell": "one special quasirandom structure of 32 atoms", "unstrained_a_by_Vegards_law_A": 5.713, "mean_strain_in_plane_percent": -1.1, "strain_along_growth_axis_percent": 0.84, "mean_tensile_stress_in_plane_GPa": -1.5, "mean_bond_lengths_A": {"Ge–Ge": 2.449, "Ge–Sn": 2.567, "Si–Ge": 2.415, "Si–Si": 2.368, "Si–Sn": 2.554, "Sn–Sn": 2.703}, "band_gap_eV": {"HSE06": 0.791, "HSE06 with spin–orbit coupling": 0.688}, "HSE06_valleys_above_conduction_edge_eV": {"Δ": [0.0, 0.0, 0.13], "L": [0.03, 0.02, 0.02, 0.01], "X": [0.08, 0.12, 0.18], "Γ": [0.33]}, "splitting_of_top_two_valence_bands_from_its_parents_under_this_strain_eV": 0.088, "small_cells_own_highest_level_above_the_valence_edge_eV": 0.027, "structure_before_relaxing": {"cell_A": [[7.99, 0.0, 0.0], [0.0, 7.99, 0.0], [0.0, 0.0, 11.546]], "symbols": ["Ge", "Ge", "Ge", "Ge", "Si", "Ge", "Si", "Ge", "Ge", "Ge", "Ge", "Ge", "Ge", "Ge", "Ge", "Ge", "Ge", "Si", "Ge", "Sn", "Ge", "Ge", "Si", "Sn", "Ge", "Ge", "Ge", "Si", "Si", "Si", "Sn", "Sn"], "positions_A": [[0.0, 0.0, 0.722], [1.998, 0.0, 2.165], [1.998, 1.998, 3.608], [0.0, 1.998, 5.051], [0.0, 0.0, 6.494], [1.998, 0.0, 7.938], [1.998, 1.998, 9.381], [0.0, 1.998, 10.824], [0.0, 3.995, 0.722], [1.998, 3.995, 2.165], [1.998, 5.993, 3.608], [0.0, 5.993, 5.051], [0.0, 3.995, 6.494], [1.998, 3.995, 7.938], [1.998, 5.993, 9.381], [0.0, 5.993, 10.824], [3.995, 0.0, 0.722], [5.993, 0.0, 2.165], [5.993, 1.998, 3.608], [3.995, 1.998, 5.051], [3.995, 0.0, 6.494], [5.993, 0.0, 7.938], [5.993, 1.998, 9.381], [3.995, 1.998, 10.824], [3.995, 3.995, 0.722], [5.993, 3.995, 2.165], [5.993, 5.993, 3.608], [3.995, 5.993, 5.051], [3.995, 3.995, 6.494], [5.993, 3.995, 7.938], [5.993, 5.993, 9.381], [3.995, 5.993, 10.824]]}, "structure_after_relaxing": {"cell_A": [[7.99, 0.0, 0.0], [0.0, 7.99, 0.0], [0.0, 0.0, 11.521]], "symbols": ["Ge", "Ge", "Ge", "Ge", "Si", "Ge", "Si", "Ge", "Ge", "Ge", "Ge", "Ge", "Ge", "Ge", "Ge", "Ge", "Ge", "Si", "Ge", "Sn", "Ge", "Ge", "Si", "Sn", "Ge", "Ge", "Ge", "Si", "Si", "Si", "Sn", "Sn"], "positions_A": [[-0.015, 0.005, 0.723], [1.959, -0.003, 2.213], [1.892, 1.997, 3.565], [0.01, 1.966, 5.043], [0.01, 0.016, 6.426], [1.925, 0.012, 7.889], [1.914, 1.995, 9.272], [-0.01, 2.004, 10.728], [0.017, 3.992, 0.703], [1.947, 3.994, 2.215], [2.01, 5.987, 3.673], [-0.006, 6.017, 5.075], [-0.019, 3.973, 6.439], [1.978, 3.99, 7.894], [1.9, 6.002, 9.308], [0.072, 5.993, 10.866], [4.021, 0.037, 0.92], [6.038, -0.015, 2.196], [6.106, 1.966, 3.538], [3.992, 2.022, 5.026], [3.976, -0.086, 6.516], [6.054, 0.094, 7.81], [6.074, 2.025, 9.228], [4.006, 1.991, 10.752], [3.984, 3.96, 0.899], [6.047, 4.008, 2.195], [5.987, 6.02, 3.643], [4.006, 5.967, 5.088], [4.006, 4.081, 6.534], [6.0, 3.902, 7.807], [6.083, 5.968, 9.271], [3.92, 6.002, 10.891]]}}, "superlattice_before_relaxing": {"cell_A": [[7.99, 0.0, 0.0], [0.0, 7.99, 0.0], [0.0, 0.0, 34.232]], "symbols": ["Ge", "Ge", "Ge", "Ge", "Ge", "Ge", "Ge", "Ge", "Ge", "Ge", "Ge", "Ge", "Ge", "Ge", "Ge", "Ge", "Ge", "Ge", "Ge", "Ge", "Ge", "Ge", "Ge", "Ge", "Ge", "Ge", "Ge", "Ge", "Ge", "Ge", "Ge", "Ge", "Ge", "Ge", "Ge", "Ge", "Ge", "Ge", "Ge", "Ge", "Ge", "Ge", "Ge", "Ge", "Ge", "Ge", "Ge", "Ge", "Ge", "Ge", "Ge", "Ge", "Si", "Ge", "Si", "Ge", "Ge", "Ge", "Ge", "Ge", "Ge", "Ge", "Ge", "Ge", "Ge", "Si", "Ge", "Sn", "Ge", "Ge", "Si", "Sn", "Ge", "Ge", "Ge", "Si", "Si", "Si", "Sn", "Sn", "Ge", "Ge", "Ge", "Ge", "Ge", "Ge", "Ge", "Ge", "Ge", "Si", "Ge", "Sn", "Ge", "Ge", "Ge", "Si"], "positions_A": [[7.99, 7.99, 0.706], [1.998, 7.99, 2.119], [1.998, 1.998, 3.531], [7.99, 1.998, 4.944], [7.99, 7.99, 6.356], [1.998, 7.99, 7.769], [1.998, 1.998, 9.181], [7.99, 1.998, 10.594], [7.99, 7.99, 12.006], [1.998, 7.99, 13.419], [1.998, 1.998, 14.831], [7.99, 1.998, 16.244], [7.99, 3.995, 0.706], [1.998, 3.995, 2.119], [1.998, 5.993, 3.531], [7.99, 5.993, 4.944], [7.99, 3.995, 6.356], [1.998, 3.995, 7.769], [1.998, 5.993, 9.181], [7.99, 5.993, 10.594], [7.99, 3.995, 12.006], [1.998, 3.995, 13.419], [1.998, 5.993, 14.831], [7.99, 5.993, 16.244], [3.995, 7.99, 0.706], [5.993, 7.99, 2.119], [5.993, 1.998, 3.531], [3.995, 1.998, 4.944], [3.995, 7.99, 6.356], [5.993, 7.99, 7.769], [5.993, 1.998, 9.181], [3.995, 1.998, 10.594], [3.995, 7.99, 12.006], [5.993, 7.99, 13.419], [5.993, 1.998, 14.831], [3.995, 1.998, 16.244], [3.995, 3.995, 0.706], [5.993, 3.995, 2.119], [5.993, 5.993, 3.531], [3.995, 5.993, 4.944], [3.995, 3.995, 6.356], [5.993, 3.995, 7.769], [5.993, 5.993, 9.181], [3.995, 5.993, 10.594], [3.995, 3.995, 12.006], [5.993, 3.995, 13.419], [5.993, 5.993, 14.831], [3.995, 5.993, 16.244], [7.975, 0.005, 17.673], [1.959, 7.988, 19.163], [1.892, 1.997, 20.515], [0.01, 1.966, 21.993], [0.01, 0.016, 23.376], [1.925, 0.012, 24.839], [1.914, 1.995, 26.222], [7.98, 2.004, 27.678], [0.017, 3.992, 17.653], [1.947, 3.994, 19.165], [2.01, 5.987, 20.623], [7.984, 6.017, 22.025], [7.971, 3.973, 23.389], [1.978, 3.99, 24.844], [1.9, 6.002, 26.258], [0.072, 5.993, 27.816], [4.021, 0.037, 17.87], [6.038, 7.976, 19.146], [6.106, 1.966, 20.488], [3.992, 2.022, 21.976], [3.976, 7.904, 23.466], [6.054, 0.094, 24.76], [6.074, 2.025, 26.178], [4.006, 1.991, 27.702], [3.984, 3.96, 17.849], [6.047, 4.008, 19.145], [5.987, 6.02, 20.593], [4.006, 5.967, 22.038], [4.006, 4.081, 23.484], [6.0, 3.902, 24.757], [6.083, 5.968, 26.221], [3.92, 6.002, 27.841], [7.975, 0.005, 29.194], [1.959, 7.988, 30.684], [1.892, 1.997, 32.036], [0.01, 1.966, 33.514], [0.017, 3.992, 29.175], [1.947, 3.994, 30.686], [2.01, 5.987, 32.145], [7.984, 6.017, 33.547], [4.021, 0.037, 29.391], [6.038, 7.976, 30.667], [6.106, 1.966, 32.009], [3.992, 2.022, 33.498], [3.984, 3.96, 29.37], [6.047, 4.008, 30.666], [5.987, 6.02, 32.115], [4.006, 5.967, 33.559]]}, "superlattice_after_relaxing": {"cell_A": [[7.99, 0.0, 0.0], [0.0, 7.99, 0.0], [0.0, 0.0, 34.232]], "symbols": ["Ge", "Ge", "Ge", "Ge", "Ge", "Ge", "Ge", "Ge", "Ge", "Ge", "Ge", "Ge", "Ge", "Ge", "Ge", "Ge", "Ge", "Ge", "Ge", "Ge", "Ge", "Ge", "Ge", "Ge", "Ge", "Ge", "Ge", "Ge", "Ge", "Ge", "Ge", "Ge", "Ge", "Ge", "Ge", "Ge", "Ge", "Ge", "Ge", "Ge", "Ge", "Ge", "Ge", "Ge", "Ge", "Ge", "Ge", "Ge", "Ge", "Ge", "Ge", "Ge", "Si", "Ge", "Si", "Ge", "Ge", "Ge", "Ge", "Ge", "Ge", "Ge", "Ge", "Ge", "Ge", "Si", "Ge", "Sn", "Ge", "Ge", "Si", "Sn", "Ge", "Ge", "Ge", "Si", "Si", "Si", "Sn", "Sn", "Ge", "Ge", "Ge", "Ge", "Ge", "Ge", "Ge", "Ge", "Ge", "Si", "Ge", "Sn", "Ge", "Ge", "Ge", "Si"], "positions_A": [[7.988, 7.98, 0.715], [1.997, 7.964, 2.133], [2.014, 2.003, 3.515], [7.995, 2.0, 4.933], [7.995, 8.006, 6.383], [2.001, 7.996, 7.8], [2.0, 1.997, 9.219], [7.993, 1.996, 10.634], [7.992, 7.989, 12.05], [2.001, 7.993, 13.464], [1.993, 1.984, 14.908], [7.983, 1.981, 16.335], [7.982, 4.012, 0.702], [1.998, 4.026, 2.117], [1.982, 5.991, 3.573], [7.996, 5.993, 5.003], [7.994, 3.98, 6.384], [2.0, 3.988, 7.799], [1.998, 5.991, 9.212], [7.993, 5.989, 10.635], [7.995, 3.989, 12.055], [1.999, 3.984, 13.481], [2.007, 5.997, 14.875], [7.98, 5.999, 16.25], [4.003, 7.872, 0.733], [5.999, 7.96, 2.142], [5.982, 2.0, 3.521], [3.996, 2.0, 4.956], [3.996, 7.994, 6.38], [5.995, 7.995, 7.798], [5.993, 1.998, 9.22], [3.995, 1.997, 10.63], [3.995, 7.994, 12.043], [5.989, 7.994, 13.458], [5.996, 1.991, 14.894], [4.0, 1.986, 16.316], [4.01, 4.124, 0.718], [5.999, 4.03, 2.139], [6.014, 5.994, 3.587], [3.995, 5.992, 4.972], [3.997, 3.992, 6.382], [5.995, 3.988, 7.798], [5.996, 5.99, 9.214], [3.995, 5.988, 10.634], [3.992, 3.986, 12.053], [5.992, 3.982, 13.463], [5.982, 5.99, 14.855], [4.004, 5.991, 16.295], [7.958, -0.052, 17.731], [1.996, 7.939, 19.119], [1.916, 1.997, 20.423], [0.018, 1.966, 21.911], [0.012, 0.024, 23.324], [1.916, 0.016, 24.806], [1.91, 1.996, 26.19], [7.98, 2.011, 27.642], [-0.008, 4.035, 17.685], [1.98, 4.033, 19.104], [2.034, 5.979, 20.615], [7.98, 6.016, 21.983], [7.973, 3.965, 23.339], [1.972, 3.987, 24.814], [1.898, 6.004, 26.226], [0.074, 5.994, 27.789], [4.025, -0.017, 17.734], [5.992, 7.953, 19.127], [6.071, 1.962, 20.446], [3.975, 2.023, 21.951], [3.971, 7.909, 23.447], [6.061, 0.099, 24.724], [6.077, 2.027, 26.144], [4.006, 1.993, 27.664], [3.999, 3.998, 17.716], [6.005, 4.02, 19.125], [5.953, 6.015, 20.584], [4.002, 5.963, 22.044], [4.003, 4.073, 23.469], [6.005, 3.898, 24.723], [6.084, 5.968, 26.189], [3.917, 6.01, 27.818], [7.976, 0.017, 29.153], [1.945, 8.013, 30.658], [1.883, 1.998, 32.063], [-0.017, 1.995, 33.544], [0.022, 3.989, 29.148], [1.947, 3.982, 30.672], [2.003, 6.001, 32.091], [7.989, 6.002, 33.508], [4.02, 0.051, 29.371], [6.051, 7.988, 30.632], [6.117, 1.973, 31.984], [4.019, 1.996, 33.488], [3.979, 3.956, 29.34], [6.047, 4.01, 30.63], [5.998, 6.028, 32.065], [4.006, 6.005, 33.47]]}, "run_times": ["r²SCAN+rVV10 relaxation of a strained layer in VASP, 2 runs (4 to 32 atoms): 76 to 1,932 s each on 16 vCPUs (Intel Xeon).", "r²SCAN and HSE06 levels of a strained layer in VASP, 2 runs (4 to 32 atoms): 237 to 3,000 s each on 16 vCPUs (Intel Xeon).", "r²SCAN levels of a strained layer, without and with spin–orbit coupling, in VASP, 2 runs (4 to 32 atoms): 44 to 1,313 s each on 16 vCPUs (AMD EPYC).", "r²SCAN relaxation of the superlattice in VASP, 2 runs (96 atoms): 4,118 to 5,315 s each on 60 vCPUs (AMD EPYC)."]}